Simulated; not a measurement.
{"material": "CuAu(101) on WSi₂(101) (molybdenum disilicide structure)", "family": "metal films on silicides and a germanide", "design": {"metal": "CuAu(101)", "substrate": "WSi2(101)"}, "interface": "CuAu(101) on WSi₂(101) (molybdenum disilicide structure)", "metal_structure": "L1₀", "model": "A clean film on a clean face, at 0 K. It is strained to a common cell with at least six of its atoms to a layer, and never to a smaller one or a multiple of that, even where the two lattices match, so it usually meets the face at many different sites. The work of adhesion is the work to part them, or twice the metal's surface energy if that is less. The contact angle follows from it by the Young–Dupré equation.", "method": "r²SCAN+rVV10 with PAW at 450 eV, in the DFT code. The learned potential PET-MAD searched for the face's reconstruction and the film's placing, and DFT relaxed the lowest that it found, with the ceramic's lower half held and the film's outer layers rigid. There is no dipole correction. Each material's crystal and surface energy, and an insulator's band edges, were calculated once beforehand, and aren't among this design's timed runs.", "check_against_measurements": {"summary": "No measurement of wetting was found for these crystals, so the values are unchecked. On insulating oxides and halides, the same method's changes were 0.73 J/m² off, against 0.84 for predicting none.", "properties": {}}, "warnings": ["The film is perfectly ordered, and none of its elements is let gather at a face. Its contact angle is only formal."], "work_of_adhesion_J_per_m2": 2.81, "work_to_part_J_per_m2": 2.88, "work_to_part_before_sides_relax_J_per_m2": 3.22, "work_to_part_by_PET_MAD_J_per_m2": 2.35, "given_back_as_sides_relax_J_per_m2": {"film": 0.3, "ceramic": 0.03}, "contact_angle_degrees": 0, "metal_surface_energy_J_per_m2": 1.41, "ceramic_surface_energy_mean_of_both_faces_J_per_m2": 2.57, "first_layer_above_highest_ceramic_atom_angstrom": 1.81, "first_layer_to_nearest_ceramic_atom": {"Au–Si": {"least_angstrom": 2.35, "mean_angstrom": 2.45, "film_atoms": 4, "film_atoms_near_the_least": 4, "near_means_within_angstrom": 0.35}, "Au–W": {"least_angstrom": 2.9, "mean_angstrom": 3.27, "film_atoms": 4, "film_atoms_near_the_least": 3, "near_means_within_angstrom": 0.35}, "Cu–Si": {"least_angstrom": 2.33, "mean_angstrom": 2.45, "film_atoms": 4, "film_atoms_near_the_least": 4, "near_means_within_angstrom": 0.35}, "Cu–W": {"least_angstrom": 2.77, "mean_angstrom": 2.96, "film_atoms": 4, "film_atoms_near_the_least": 3, "near_means_within_angstrom": 0.35}}, "in_the_top_angstrom_of_a_cell_of_the_bare_face": "1 Si and 1 W", "area_angstrom2": 54.0, "film_principal_strains": [0.0531, -0.0061], "angle_as_laid_between_film_shortest_in_plane_bond_and_face_shortest_repeat_degrees": 35.6, "k_mesh": [6, 2, 1], "crystals": ["WSi₂ is indexed in I4/mmm, with a = 3.205 Å, c = 7.796 Å, as DFT relaxed it. It started from the Crystallography Open Database's entry 1532195, which PET-MAD relaxed first.", "CuAu is indexed in P4/mmm, with a = 2.845 Å, c = 3.533 Å, as DFT relaxed it. It started from the Crystallography Open Database's entry 9004223, which PET-MAD relaxed first."], "structure_relaxed_by_PET_MAD": {"cell_angstrom": [[-3.369, 2.996, 0.0], [-7.927, -8.988, 0.0], [0.0, 0.0, 27.221]], "elements": ["Si", "Si", "Si", "Si", "W", "W", "W", "W", "Si", "Si", "Si", "Si", "Si", "Si", "Si", "Si", "W", "W", "W", "W", "Si", "Si", "Si", "Si", "Si", "Si", "Si", "Si", "W", "W", "W", "W", "Si", "Si", "Si", "Si", "Cu", "Cu", "Cu", "Cu", "Au", "Au", "Au", "Au", "Cu", "Cu", "Cu", "Cu", "Au", "Au", "Au", "Au", "Cu", "Cu", "Cu", "Cu", "Au", "Au", "Au", "Au", "Cu", "Cu", "Cu", "Cu", "Au", "Au", "Au", "Au"], "positions_angstrom": [[-10.053, -4.75, 5.5], [-5.544, -4.75, 5.5], [-3.265, 1.242, 5.5], [-4.405, -1.754, 5.5], [-7.833, -3.881, 6.45], [-6.694, -0.885, 6.45], [-8.973, -6.877, 6.45], [-2.185, -0.885, 6.45], [-6.75, -6.007, 7.328], [-5.611, -3.011, 7.328], [-11.259, -6.007, 7.328], [-4.471, -0.015, 7.328], [-9.001, -5.151, 8.339], [-7.862, -2.155, 8.339], [-2.213, 0.842, 8.339], [-3.353, -2.155, 8.339], [-6.739, -4.296, 9.342], [-5.6, -1.3, 9.342], [-7.878, -7.292, 9.342], [-4.46, 1.696, 9.342], [-8.992, -3.42, 10.349], [-4.491, -3.438, 10.365], [-10.134, -6.434, 10.315], [-3.356, -0.456, 10.333], [-7.867, -5.569, 11.337], [-6.719, -2.573, 11.357], [-1.101, 0.398, 11.283], [-5.587, 0.4, 11.346], [-10.158, -4.745, 12.23], [-5.635, -4.718, 12.298], [-3.349, 1.283, 12.23], [-4.446, -1.728, 12.284], [-7.979, -3.824, 13.185], [-3.376, -3.846, 13.235], [-9.054, -6.884, 13.09], [-2.2, -0.823, 13.216], [-6.1, 0.682, 15.074], [-7.895, -1.898, 14.981], [-9.693, -4.081, 14.892], [-11.359, -6.02, 14.41], [-8.662, 1.071, 15.074], [-10.361, -1.497, 15.265], [-12.335, -3.745, 15.454], [-14.634, -5.636, 15.102], [-7.419, 1.906, 17.313], [-9.37, -0.308, 17.366], [-11.354, -2.546, 17.474], [-13.45, -4.897, 17.433], [-6.732, -0.741, 17.276], [-8.704, -2.993, 17.254], [-10.675, -5.265, 17.263], [-12.687, -7.457, 17.246], [-5.399, 0.104, 19.505], [-7.381, -2.144, 19.505], [-9.363, -4.391, 19.505], [-11.345, -6.638, 19.505], [-8.075, 0.478, 19.505], [-10.057, -1.769, 19.505], [-12.038, -4.016, 19.505], [-14.02, -6.263, 19.505], [-6.725, 1.282, 21.721], [-8.707, -0.965, 21.721], [-10.688, -3.212, 21.721], [-12.67, -5.459, 21.721], [-6.031, -1.339, 21.721], [-8.013, -3.586, 21.721], [-9.995, -5.833, 21.721], [-11.976, -8.081, 21.721]]}, "structure_relaxed_by_DFT": {"cell_angstrom": [[-3.369, 2.996, 0.0], [-7.927, -8.988, 0.0], [0.0, 0.0, 27.221]], "elements": ["Si", "Si", "Si", "Si", "W", "W", "W", "W", "Si", "Si", "Si", "Si", "Si", "Si", "Si", "Si", "W", "W", "W", "W", "Si", "Si", "Si", "Si", "Si", "Si", "Si", "Si", "W", "W", "W", "W", "Si", "Si", "Si", "Si", "Cu", "Cu", "Cu", "Cu", "Au", "Au", "Au", "Au", "Cu", "Cu", "Cu", "Cu", "Au", "Au", "Au", "Au", "Cu", "Cu", "Cu", "Cu", "Au", "Au", "Au", "Au", "Cu", "Cu", "Cu", "Cu", "Au", "Au", "Au", "Au"], "positions_angstrom": [[-10.053, -4.75, 5.5], [-5.544, -4.75, 5.5], [-3.265, 1.242, 5.5], [-4.405, -1.754, 5.5], [-7.833, -3.881, 6.45], [-6.694, -0.885, 6.45], [-8.973, -6.877, 6.45], [-2.185, -0.885, 6.45], [-6.75, -6.007, 7.328], [-5.611, -3.011, 7.328], [-11.259, -6.007, 7.328], [-4.471, -0.015, 7.328], [-9.001, -5.151, 8.339], [-7.862, -2.155, 8.339], [-2.213, 0.842, 8.339], [-3.353, -2.155, 8.339], [-6.739, -4.296, 9.342], [-5.6, -1.3, 9.342], [-7.878, -7.292, 9.342], [-4.46, 1.696, 9.342], [-8.995, -3.425, 10.344], [-4.487, -3.442, 10.352], [-10.135, -6.432, 10.317], [-3.354, -0.458, 10.325], [-7.876, -5.569, 11.339], [-6.728, -2.573, 11.354], [-1.115, 0.396, 11.287], [-5.595, 0.402, 11.342], [-10.188, -4.732, 12.224], [-5.661, -4.709, 12.277], [-3.381, 1.285, 12.217], [-4.482, -1.72, 12.253], [-8.007, -3.822, 13.162], [-3.404, -3.832, 13.203], [-9.102, -6.862, 13.065], [-2.223, -0.822, 13.179], [-6.076, 0.674, 15.027], [-7.904, -1.884, 14.953], [-9.701, -4.111, 14.917], [-11.377, -6.047, 14.44], [-8.656, 1.068, 15.029], [-10.369, -1.486, 15.216], [-12.309, -3.753, 15.406], [-14.62, -5.649, 15.078], [-7.434, 1.92, 17.24], [-9.384, -0.274, 17.289], [-11.373, -2.515, 17.4], [-13.468, -4.881, 17.361], [-6.743, -0.719, 17.191], [-8.716, -2.968, 17.187], [-10.679, -5.255, 17.194], [-12.694, -7.43, 17.162], [-5.384, 0.1, 19.4], [-7.366, -2.147, 19.4], [-9.348, -4.394, 19.4], [-11.329, -6.641, 19.4], [-8.06, 0.474, 19.4], [-10.042, -1.773, 19.4], [-12.023, -4.02, 19.4], [-14.005, -6.267, 19.4], [-6.71, 1.279, 21.616], [-8.692, -0.968, 21.616], [-10.673, -3.216, 21.616], [-12.655, -5.463, 21.616], [-6.016, -1.343, 21.616], [-7.998, -3.59, 21.616], [-9.98, -5.837, 21.616], [-11.961, -8.084, 21.616]]}, "work_of_adhesion_is_capped": "The calculated work to part is larger than the metal's own work of cohesion, so the work of adhesion is the latter. The work to part is the interface's, and a margin of under about 0.1 J/m² doesn't settle which would break first.", "run_times": ["search of a film's placings with PET-MAD (68 atoms): 42 s on 16 vCPUs (Intel Xeon).", "r²SCAN+rVV10 relaxation of a slab, 5 runs (32 to 68 atoms): 42 to 194 s each on 16 vCPUs (AMD EPYC, Intel Xeon)."]}